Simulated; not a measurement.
{"formula": "Y3IrPt2Zn3", "space_group": "P-62m", "property": "Mössbauer parameters", "of": {"nucleus": "193Ir"}, "method": {"name": "r²SCAN", "program": "dft", "known_error": "These runs use's own PAW data, which differ from the ground state's."}, "notes": ["Spin–orbit coupling is left out, which can move the gradients at and beside Ir and Pt. In our tests it moved some heavy elements' by next to nothing, and Bi's in Bi₂Se₃ by over half."], "structure": {"cell": {"a": 7.177, "c": 3.907}, "sites": [["Y", "3f", 0.4018, 0, 0], ["Ir", "1a", 0, 0, 0], ["Pt", "2d", "1/3", "2/3", 0.5], ["Zn", "3g", 0.7573, 0, 0.5]], "relaxed_in": "r²SCAN", "starting_structure": "a calculated one from the Open Quantum Materials Database"}, "values": {"sites": {"Ir": {"isomer_shift_mm_per_s": 1.22, "quadrupole_splitting_mm_per_s": 0.69, "Vzz_1e21_V_per_m2": 4.48, "asymmetry": 0, "Vzz_axis": "along c"}}}, "ground_state": {"method": "r²SCAN", "program": "dft", "energy_above_hull_meV_per_atom": 14, "magnetic_order": "none"}, "notes_on_the_results": {"notes": ["The parameters are for atoms at rest. Velocities are for the γ ray of 73 keV. The splitting has the sign of eQVzz, for the ground level's tabulated quadrupole moment Q of +751 mb (Stone, IAEA, INDC(NDS)-0833, 2021).", "At Ir, a coarser mesh of k-points changes the quadrupole splitting by 0.10 mm/s.", "By Löwdin's projections in the DFT code, Ir's d orbitals hold 8.49 electrons, and dxy + dx²−y² − (dxz + dyz)/2 − dz² is −0.01, with z along the axis of Vzz. These counts move charge from anions to cations, so they compare only between sites with like neighbours, and to about 0.03 electron. A positive imbalance makes Vzz more positive, but uneven p orbitals, which aren't counted, often outweigh it.", "The isomer shift is against Ir metal, from the density at the nucleus by a straight line that is fitted to the measured shifts of 7 sites. So few sites make the known error itself unsure, and five of them are complex ions, which we calculated in salts of our own choice."]}, "run_times": {"this_property": ["r²SCAN single point with electric field gradients (9 atoms, 3,024 k-points): 1.8 min on 4 vCPUs (Intel Xeon).", "r²SCAN single point with electric field gradients on a coarser k-mesh as a check (9 atoms, 1,296 k-points): 92 s on 4 vCPUs (Intel Xeon).", "r²SCAN single point (9 atoms, 637 k-points): 37 s on 4 vCPUs (AMD EPYC).", "Together these used 16 vCPU-minutes."]}}